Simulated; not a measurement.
{"formula": "MgTiNi2Bi2", "space_group": "I-42d", "property": "refractive index and optical absorption", "method": {"name": "r²SCAN with spin–orbit coupling, by independent particles, with the shift that would give HSE06's gap without the coupling, and without excitons, local fields or phonons", "program": "dft", "known_error": "In our tests it missed 15 measured gaps of compounds of Tl, Pb or Bi by 0.4 eV on average, mostly too low, and eight refractive indices were 4% too high."}, "notes": ["Each transition is smeared by 0.1 eV, which limits how well an onset is placed.", "The onsets share the error of HSE06's gap. In our tests on eight compounds of Cr, Fe, Co or Ni without moments, HSE06's gap was always wider than the measured one, by 0.5 to 2.3 eV, about as much as it lay above plain r²SCAN's.", "The remaining notes are on the crystal's structure and ground state.", "Without spin–orbit coupling, the gap in r²SCAN of a compound of Pb, Bi or Po can be far wider than the real one, as it is in PbTe and Bi₂Te₃."], "values": {"refractive_index_at_long_wavelengths": 5.07, "electronic_permittivity": 25.7, "refractive_index_at_589_nm": 4.11, "refractive_index_at_589_nm_by_polarisation": {"across c": 4.07, "along c": 4.24}, "birefringence_at_long_wavelengths": 0.029, "birefringence_at_589_nm": 0.17, "abbe_number": null, "onset_of_direct_absorption_at_1_per_μm_eV": 0.71, "onset_above_band_gap_eV": 0.27, "onset_of_direct_absorption_at_10_per_μm_eV": 0.91, "direct_absorption_at_589_nm_per_μm": 52, "efficiency_of_an_ideal_solar_cell_0.5_μm_thick_by_direct_absorption_percent": 10.4}, "structure": {"cell": {"a": 6.1, "c": 12.234}, "sites": [["Mg", "4a", 0, 0, 0], ["Ti", "4b", 0, 0, 0.5], ["Ni", "8d", 0.272, 0.25, 0.125], ["Bi", "8c", 0, 0, 0.2455]], "relaxed_in": "r²SCAN", "starting_structure": "a calculated one from the Open Quantum Materials Database"}, "ground_state": {"method": "r²SCAN", "program": "dft", "energy_above_hull_meV_per_atom": 0, "magnetic_order": "none"}, "notes_on_the_results": {"notes": ["Every transition is moved up by 0.07 eV, which without the coupling would make the least direct gap 0.47 eV, as in HSE06. The coupling leaves r²SCAN's least direct gap as it is. It narrows r²SCAN's band gap by 0.01 eV, and the same change turns the 0.45 eV in HSE06 into 0.44 eV.", "The polarisations' onsets lie close together: their spread, from where one reaches 1 per μm to where all do, is 0.01 eV.", "Up to 7 eV, the mean ε₂, smoothed, has a peak of 24 at 1.4 eV.", "Light of 589 nm lies above the direct gap, so the index there is the real part of a complex one, which we haven't tested and which can change fast with the wavelength. The mean index doesn't rise from 656 nm to 486, where it is 4.32 and 3.98, so it has no Abbe number.", "Sunlight (AM1.5G) offers 66.8 mA/cm² above the band gap of 0.44 eV, of which a film 500 nm thick on a mirror, with no reflection at its front, absorbs 60.1. With only the radiative loss of a perfect absorber with that gap, a film's efficiency would be 10.4%.", "Without the coupling, by the same functional and shift, absorption would reach 1 per μm at 0.74 eV, which is 0.29 eV above its band gap of 0.45 eV; at 589 nm the absorption would be 56 per μm and the index 4.35; a film's efficiency would be 10.5%."]}, "run_times": {"this_property": ["r²SCAN single point (12 atoms, 36 k-points): 10 s on 4 vCPUs (AMD EPYC).", "HSE06 single point with band energies (12 atoms, 75 k-points, bands at 6 k-points): 65 s on 16 vCPUs (AMD EPYC).", "r²SCAN+SOC single point with band energies (12 atoms, 75 k-points, with a search for the band edges over many further k-points): 26 s on 16 vCPUs (AMD EPYC).", "r²SCAN+SOC ground state and band symmetries (12 atoms, 4×4×4 k-mesh): 51 s on 16 vCPUs (AMD EPYC).", "r²SCAN+SOC single point with independent-particle optics (12 atoms, 245 k-points, 6,615-point k-mesh for the optics, 150 empty bands): 52 min on 32 vCPUs (AMD EPYC).", "r²SCAN single point with independent-particle optics (12 atoms, 245 k-points, 6,615-point k-mesh for the optics, 75 empty bands): 6.4 min on 16 vCPUs (AMD EPYC).", "r²SCAN single point with independent-particle optics (12 atoms, 147 k-points, 75 empty bands): 10 min on 4 vCPUs (AMD EPYC).", "Together these used 31 vCPU-hours."]}}